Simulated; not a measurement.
{"formula": "SrPtO3", "space_group": "Pnma", "property": "relaxed structure and formation energy", "method": {"name": "r²SCAN", "program": "our DFT code", "known_error": "On oxides and halides in our tests, it missed measured formation enthalpies by 0.07 eV per atom and volumes by 1% on average. Its competing phases and elements may have used any of our builds. Put on one zero, their energies agreed within 0.13 meV per atom in nine of ten, but about one magnetic run in fifty ended in another state."}, "notes": ["A learned potential took the relaxation's first steps, and DFT finished it. No distortion of lower symmetry was looked for, except any that an order of spins or orbitals brings, so the crystal may be unstable against one.", "The values with spin–orbit coupling rest on a further run, with no atom moved. All the others leave it out. In our tests on six compounds, our DFT code and VASP differed by 0.01 eV per atom on average in the coupling's effect on the formation energy.", "The hull is built from a list of measured and predicted phases of these elements, in the same method. Most of those were relaxed by a learned potential and then loosely by DFT, which in a few left the potential's cell as it was.", "In our tests the cohesive energies of 22 transition metals missed by 0.4 eV per atom on average, and a compound carries its elements' errors in proportion.", "A label such as O1 counts that element's sites, in the structure's order.", "The formation energy is relative to fcc Sr (ferromagnetic in r²SCAN, unlike the real metal; the moments lower that metal by about 8 meV per Sr atom), fcc Pt and O₂ molecules."], "caution": "Some of these results are doubtful; see the notes after them.", "values": {"formation_energy_eV_per_atom": -1.663, "energy_above_hull_meV_per_atom": 59, "cohesive_energy_eV_per_atom": 4.86, "band_gap_eV": 0.69, "gap_is_direct": false, "least_direct_gap_eV": 0.71, "density_g_per_cm3": 8.78, "volume_Å3_per_atom": 12.51, "magnetic_order": "none", "formation_energy_with_spin_orbit_eV_per_atom": -1.684, "band_gap_with_spin_orbit_eV": 0.61, "least_direct_gap_with_spin_orbit_eV": 0.64, "dimensions_of_bonding": 3, "is_polar": false, "nearest_neighbours_Å": {"Pt–O": 2.04, "Sr–O": 2.4}, "neighbours": {"Sr": "8 O at 2.40 to 2.75 Å [2 more O at 3.21 to 3.24 Å]", "Pt": "6 O (2 at 2.04 and 4 at 2.05 Å) [PtO₆ octahedron]", "O1": "2 Pt at 2.04 Å (152° apart) and 2 Sr at 2.40 and 2.53 Å", "O2": "2 Pt at 2.05 Å (151° apart) and 3 Sr (1 at 2.42, 1 at 2.69 and 1 at 2.75 Å)"}, "shortest_distances_of_other_pairs_Å": {"Sr–Pt": 3.22, "Sr–Sr": 3.89, "Pt–Pt": 3.96}, "lowest_mixture_of_other_formulas": [{"formula": "Sr2Pt3O8", "space_group": "C2/m", "share_of_atoms": 0.78, "formation_energy_eV_per_atom": -1.494, "structure_is_from": "Alexandria"}, {"formula": "Sr4PtO6", "space_group": "R-3c", "share_of_atoms": 0.22, "formation_energy_eV_per_atom": -2.488, "structure_is_from": "the Materials Project"}], "energy_above_that_mixture_meV_per_atom": 50}, "structure": {"cell": {"a": 5.634, "b": 7.925, "c": 5.603}, "sites": [["Sr", "4c", 0.0495, 0.25, 0.4897], ["Pt", "4a", 0, 0, 0], ["O", "4c", 0.4879, 0.25, 0.586], ["O", "8d", 0.2034, 0.543, 0.702]], "relaxed_in": "r²SCAN", "before_relaxation": {"source": "a calculated one from the Open Quantum Materials Database", "space_group": "Pnma", "cell": {"a": 5.719, "b": 7.942, "c": 5.595}, "sites": [["Sr", "4c", 0.0537, 0.25, 0.4872], ["Pt", "4a", 0, 0, 0], ["O", "4c", 0.4775, 0.25, 0.5905], ["O", "8d", 0.2021, 0.5449, 0.6986]]}}, "notes_on_the_results": {"notes": ["With a gap as narrow as this crystal's, r²SCAN can put the wrong valley lowest, as it does in Ge.", "Through its 8 O, Sr shares faces with 2 Pt, edges with 4 Sr and 4 Pt, and corners with 6 Sr and 2 Pt. Through its 6 O, Pt shares faces with 2 Sr, edges with 4 Sr, and corners with 2 Sr and 6 Pt (Pt–O–Pt 151 to 152°).", "The crystal lies 59 meV per atom above another structure of this formula, one built by analogy with a form of CaPtO₃, in space group Cmcm. That structure has a formation energy of −1.721 eV per atom and 12.5 Å³ per atom, and is listed with 10 atoms in its primitive cell. On its own mesh of k-points, that structure's gap is 1.4 eV in r²SCAN.", "No moments survive from a start with parallel spins.", "The band gap is indirect, from Γ to the zone-boundary point k = (0.5, 0, 0.5). The least direct gap lies at Γ. Here k is in the reciprocal axes of the conventional cell.", "In our tests on compounds of Rh, Ir, Pd, Pt or Au with oxygen or a halogen, so narrow a gap in r²SCAN was typically 45 to 65% narrower than HSE06's, which may itself be too wide."]}, "run_times": {"relaxation_and_ground_state": ["The learned potential PET-MAD, first guess at the structure, which DFT may not use (20 atoms): 18 s on 4 vCPUs (AMD EPYC).", "Our DFT code, r²SCAN single point, 4 runs (20 atoms): from 23 s (72 k-points) to 44 s (192 k-points) on 4 vCPUs (Intel Xeon), summing to 2.2 min.", "Our DFT code, r²SCAN relaxation (20 atoms, 72 k-points, 4 steps): 13 s on 16 vCPUs (Intel Xeon).", "Our DFT code, r²SCAN single point with band energies, 2 runs (20 atoms, 96 k-points): 7 s (bands at 25 k-points) and 9 s (bands at 117 k-points) on 16 vCPUs (AMD EPYC).", "Our DFT code, r²SCAN single point with band energies (20 atoms, 96 k-points, bands at 10 k-points): 32 s on 4 vCPUs (Intel Xeon).", "Our DFT code, r²SCAN+SOC single point with band energies (20 atoms, 72 k-points, bands at 13 k-points): 16 s on 16 vCPUs (AMD EPYC).", "Together these used 24 vCPU-minutes."]}}